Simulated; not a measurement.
{"formula": "Rb2KInSb2", "space_group": "Ibam", "property": "Mössbauer parameters", "of": {"nucleus": "121Sb"}, "method": {"name": "r²SCAN+rVV10", "program": "dft", "known_error": "In our tests its isomer shifts missed 16 measured ones by 0.5 mm/s on average, and its quadrupole couplings missed 83 measured ones of various elements, three of them Sb's, by 10% in the median."}, "notes": ["The parameters are for atoms at rest. Velocities are for the γ ray of 37.13 keV. The coupling is eQVzz, for the ground level's tabulated quadrupole moment Q of −543 mb (Stone, IAEA, INDC(NDS)-0833, 2021).", "The isomer shift is against InSb, from the density at the nucleus by a straight line that is fitted to the measured shifts of 16 sites. In our tests that line put InSb itself at +0.47 mm/s, and not at zero. How well it ranks similar crystals hasn't been tested.", "Spin–orbit coupling is left out, which can move the gradients at and beside In and Sb. In our tests it moved some heavy elements' by next to nothing, and Bi's in Bi₂Se₃ by over half.", "The remaining notes are on the crystal's structure and ground state.", "Without spin–orbit coupling, a narrow gap in r²SCAN+rVV10 of a compound of Sb, Te, Hg or Tl can be too wide as well as too narrow.", "With spin–orbit coupling a gap in r²SCAN+rVV10 is usually too narrow, so it needn't be nearer the real one than the gap without."], "values": {"sites": {"Sb": {"isomer_shift_mm_per_s": 0.46, "quadrupole_coupling_mm_per_s": 11.53, "Vzz_1e21_V_per_m2": -26.3, "asymmetry": 0.14, "Vzz_axis": "at 88° to its shortest bond (to In)"}}}, "structure": {"cell": {"a": 7.94, "b": 16.108, "c": 7.497}, "sites": [["Rb", "8j", 0.2389, 0.3284, 0], ["K", "4a", 0, 0, 0.25], ["In", "4b", 0.5, 0, 0.25], ["Sb", "8j", 0.1971, 0.5998, 0]], "relaxed_in": "r²SCAN+rVV10", "starting_structure": "a calculated one from the Open Quantum Materials Database"}, "ground_state": {"method": "r²SCAN+rVV10", "program": "dft", "energy_above_hull_meV_per_atom": 0, "magnetic_order": "none"}, "notes_on_the_results": {"notes": ["By Löwdin's projections, Sb's valence shell holds 1.65 s and 4.23 p electrons, of which the p orbital along the axis of Vzz holds 1.67 electrons, and the two across it 1.28 each on average. These counts move charge from anions to cations, so they compare only between sites with like neighbours, and to about 0.03 electron. In our tests such counts followed large changes of a gradient, but not always those of about 10%. In a few test crystals an s electron was worth about −19 mm/s of shift, and a p electron +1."]}, "run_times": {"this_property": ["r²SCAN+rVV10 single point with electric field gradients (12 atoms, 75 k-points): 25 s on 4 vCPUs (AMD EPYC).", "r²SCAN+rVV10 single point (12 atoms, 75 k-points): 32 s on 4 vCPUs (AMD EPYC).", "Together these used 3.8 vCPU-minutes."]}}